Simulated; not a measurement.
{"formula": "Ba4Au3Ge20", "space_group": "Pm-3n", "property": "relaxed structure and ground state", "method": {"name": "BLYP", "program": "dft", "in_general": "The crystal is relaxed with density functional theory in a plane-wave PAW code, using BLYP, a GGA functional, with spin. DFT starts from a learned potential's guess (PET-MAD or PET-OMat) where that lies near the starting structure, and from the starting structure too where the guess goes far. A few collinear magnetic orders are tried wherever a moment survives, and the relaxation keeps the starting symmetry unless such an order lowers it. All this is at 0 K, for perfectly ordered crystals, without zero-point energy, spin–orbit coupling, a Hubbard U or long-range dispersion forces."}, "structure": {"cell": {"a": 11.246}, "sites": [["Ba", "2a", 0, 0, 0], ["Ba", "6c", 0.25, 0, 0.5], ["Au", "6d", 0.25, 0.5, 0], ["Ge", "16i", 0.183, 0.183, 0.183], ["Ge", "24k", 0, 0.1165, 0.3089]], "relaxed_in": "BLYP", "starting_structure": "a calculated one from the Materials Project", "before_relaxation": {"space_group": "Pm-3n", "cell": {"a": 11.004}, "sites": [["Ba", "2a", 0, 0, 0], ["Ba", "6c", 0.25, 0, 0.5], ["Au", "6d", 0.25, 0.5, 0], ["Ge", "16i", 0.1831, 0.1831, 0.1831], ["Ge", "24k", 0, 0.1167, 0.3086]]}}, "values": {"volume_Å3_per_atom": 26.34, "density_g_per_cm3": 6.05, "formation_energy_eV_per_atom": -0.305, "band_gap_eV": 0.0, "magnetic_order": "none"}, "notes_on_the_results": {"notes": ["Relaxed Ba₄Au₃Ge₂₀: space group Pm-3n, 54 atoms in the primitive cell, 26.34 Å³ per atom, 6.05 g/cm³", "Neighbours: Ba1 has 20 Ge (8 at 3.56 and 12 at 3.71 Å). Ba2 has 16 Ge (8 at 3.77 and 8 at 4.18 Å) and 4 Au at 3.98 Å [4 more Ge at 4.36 Å]. Au has 4 Ge at 2.62 Å and 4 Ba at 3.98 Å. Ge1 has 4 Ge at 2.61 Å, 4 Ba (1 at 3.56 and 3 at 4.18 Å) and 3 Au at 4.18 Å [9 more Ge at 4.12 to 4.22 Å]. Ge2 has 3 Ge (2 at 2.61 and 1 at 2.62 Å), 1 Au at 2.62 Å and 3 Ba (1 at 3.71 and 2 at 3.77 Å) [1 more Ba at 4.36 Å].", "Formation energy: −0.305 eV per atom, from bcc Ba (space group Im-3m), fcc Au (space group Fm-3m) and Ge (space group Fd-3m).", "Magnetism: no moments survive from a start with parallel spins.", "Band gap (BLYP): none, so it is a metal. Its Fermi level lies about 0.2 eV below a gap of about 0.4 eV, with 2 holes between them for every 54 atoms. The density of states at the Fermi level, averaged over about 0.1 eV, is 0.31 per eV per atom."]}, "run_times": {"this_calculation": ["The learned potential PET-MAD, first guess at the structure, which DFT may not use (54 atoms): 13 s on 4 vCPUs (AMD EPYC).", "BLYP single point, 3 runs (54 atoms): from 28 s (3×3×3 k-mesh, spin-polarised) to 39 s (5×5×5 k-mesh) on 16 vCPUs (Intel Xeon), summing to 96 s.", "BLYP single point (54 atoms, 32 k-points, light settings): 30 s on 4 vCPUs (AMD EPYC).", "BLYP relaxation (54 atoms, 32 k-points, 5 steps): 28 s on 16 vCPUs (Intel Xeon).", "BLYP single point with band energies (54 atoms, 32 k-points, bands at 19 k-points): 47 s on 16 vCPUs (Intel Xeon).", "Together these used 48 vCPU-minutes."]}}